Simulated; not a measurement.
{"formula": "TaNbFe2", "space_group": "P4/mmm", "property": "optical response and colour of a metal", "method": {"name": "r²SCAN", "program": "dft", "known_error": "In our tests on 21 metals, its reflectance near 633 nm missed the measured one by 4 percentage points in the median, but by 19 to 28 in copper, TiN and AuAl₂, and in an earlier test by 38 in VN."}, "notes": ["The spectrum is that of independent particles, without local fields or spin–orbit coupling. The free electrons' damping isn't calculated, but taken as 0.1 eV. The transitions between bands are smeared by 0.1 eV, and their lifetimes, which would smooth peaks and dips, are left out.", "A reflectance is a flat surface's at normal incidence, and the colour is that of its mirror reflection in daylight. They and ε are means over polarisations. The film is free-standing and has that mean ε, and the sunlight is AM1.5G. The sphere is far smaller than the wavelength, and a value for a range is a mean over photon energy.", "These are the figures of the magnetic order that is given, and can change much with that order. The plasma energy and colour can be far off if the moments are false.", "The lowest plasmon is taken as the first energy at which ε₁ rises through zero with an ε₂ under 2, or under 5 if that zero is sharp. The strongest peak of energy loss can lie far higher. Over 8 eV ε₁ often grazes zero, so the plasmon can be many eV wide, and another zero could have counted. Its energy hasn't been tested against measurement.", "The remaining notes are on the crystal's structure and ground state.", "r²SCAN puts the magnetic metals Cr, Fe and Co too low in energy beside many of their compounds, so one that has been made can seem unstable, most of all where that element is among its competing phases.", "r²SCAN can give a metal moments that are too large, or that the real one lacks, and can choose the wrong order."], "values": {"unscreened_plasma_energy_of_free_electrons_eV": 5.39, "polarisation_of_plasmon_and_onset": "none, as they are those of the mean ε", "lowest_plasmon_eV": 20.58, "interband_onset_eV": null, "reflectance_percent": {"450 nm": 54, "550 nm": 53, "633 nm": 54, "650 nm": 54}, "permittivity_at_633_nm": {"ε1": 3.2, "ε2": 23}, "interband_ε2": {"0.5 eV": 28, "0.75 eV": 27, "1 eV": 33, "1.25 eV": 37, "1.5 eV": 30, "2 eV": 22, "3 eV": 21, "5 eV": 14}, "colour_CIELAB": {"L*": 78, "a*": 1, "b*": -1, "C*": 1}, "sunlight_absorbed_by_an_opaque_piece_percent": 41, "daylight_through_a_10_nm_film_percent": 19, "width_of_hyperbolic_range_eV": 0.0, "absorption_of_a_small_sphere_in_water_um2_per_um3": {"400 to 700 nm": 11, "700 to 1350 nm": 4.4}, "mean_interband_ε2_from_800_to_2500_nm": 31}, "structure": {"cell": {"a": 3.068, "c": 6.147}, "sites": [["Ta", "1a", 0, 0, 0], ["Nb", "1b", 0, 0, 0.5], ["Fe", "2h", 0.5, 0.5, 0.2473]], "relaxed_in": "r²SCAN", "starting_structure": "a calculated one from the Alexandria database"}, "ground_state": {"method": "r²SCAN", "program": "dft", "energy_above_hull_meV_per_atom": 71, "magnetic_order": "ferromagnetic"}, "notes_on_the_results": {"notes": ["The mean ε₁ first rises through zero at 0.96 eV, but with an ε₂ of 35 that is too damped to count as a plasmon. The lowest zero that is sharp, or has little loss, is the plasmon at 20.58 eV.", "Up to 8 eV, the mean ε₂ of the transitions between bands has a local peak of 37 at 1.2 eV. It is already over 1 at 0.3 eV, the lowest energy that is looked at, so no onset is given. A clear window, in which it stays under 1 just above the plasmon, is looked for only where the plasmon lies under 5 eV.", "The absorption of a small sphere of it in water has no strong, clear peak between 0.5 and 5 eV, but rises to 38 μm² per μm³ by 5 eV. The sphere's plasmon needs ε₁ near −3.5 and a small ε₂.", "From 3.48 eV to 3.62 eV, ε₁ is negative for one polarisation and positive for another. But to count as hyperbolic it has to be larger in size than ε₂ in both, and no such range is 0.05 eV wide. Within that stretch it comes nearest at 3.56 eV, where ε is −0.90 + 19i across c and 0.56 + 19i along c."]}, "run_times": {"this_property": ["r²SCAN single point with independent-particle optics (4 atoms, 3,888 k-points, 71 bands, k·p interpolation between the k-points, spin-polarised): 5.1 min on 4 vCPUs (Intel Xeon)."]}}